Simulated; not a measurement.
{"material": "amorphous In₁₆Se₇₃S₁₁", "family": "infrared chalcogenide glasses", "design": {"base": "Se", "second": "In", "second_percent": 16, "third": "S", "third_percent": 11, "fourth": null, "fourth_percent": 0}, "nominal_atomic_percent": {"In": 16.0, "S": 11.0, "Se": 73.0}, "method": "One cell of this glass, which learned potentials quenched from the melt and DFT then relaxed. One cell's values scatter about the glass's. The melts were cooled under a load, which was chosen to bring six trial glasses near their measured densities. So fast a quench leaves more disorder than a real glass has, and the composition may really crystallise or unmix. VASP then calculated the cells in r²SCAN+rVV10 at one k-point, without spin. A cell counts as relaxed if no force is over 0.15 eV/Å. A learned potential proposes how the ions follow a strain or a field, and directions in which it slides are pinned. That can leave one cell's modulus a fifth too high. The moduli are Voigt's averages, an upper bound. Neighbours are counted within 0.4 Å of the sum of their covalent radii but not across four-membered rings, and their means are over the atoms. The mean bond length averages each kind of bond's median. The formation energy is from the elements' crystals and molecules, whose runs had their own cutoff and k-meshes, with no correction. The electrons' responses are plain r²SCAN's. The spectrum is of independent electrons on a finer mesh, with the empty bands raised by HSE06's shift. Tauc's line is fitted where α is 100,000 to 400,000 per cm. The index is at 1550 nm, from that spectrum alone. The index leaves out the defects' absorption, below the Tauc gap or under 0.25 eV in r²SCAN. A nearly gapless cell's index can be a fifth from the others'.", "check_against_measurements": {"summary": "Against measurements on chalcogenide films and glasses, this method's mean error, and its root-mean-square error in a change, were: density 3% low and 4% (32 cases, and 1 with no value); Young's modulus 14% low and 20% (32 cases); index 7% high and 11% (18 cases); dielectric constant κ 4% high and 24% (8 cases, and 2 with no value); Tauc gap 22% low and 29% (27 cases). Over amorphous materials of all sorts, they were 1% high and 2% for 50 bond lengths, and 1% high and 13% for 53 coordination numbers. Between like materials the Tauc gap did no better than predicting no change. There were too few cases to judge dielectric constant κ. No formation energy or thermal conductivity was compared.", "properties": {"density": {"bar": "met", "least_change_taken_as_resolved": "10%"}, "Young's modulus": {"bar": "missed, with an error in a change of 20%, against a bar of 13% and 44% for predicting no change", "least_change_taken_as_resolved": "22%"}, "refractive index": {"bar": "missed, with an error in a change of 11%, against a bar of 3.5% and 22% for predicting no change", "least_change_taken_as_resolved": "13%"}, "mean bond length": {"bar": "missed, with an error in a change of 2.7% among films, against a bar of 2% and 22% for predicting no change", "least_change_taken_as_resolved": "4%"}, "mean coordination number": {"bar": "missed, with an error in a change of 13% (15% among films), against a bar of 10% and 69% for predicting no change", "least_change_taken_as_resolved": "17%"}}, "failed": {"Tauc gap, between like materials": "an error in a change of 29%, against a bar of 9% and 24% for predicting no change"}}, "atoms_in_the_cell": {"In": 16, "S": 11, "Se": 73}, "density_g_per_cm3": 4.464, "youngs_modulus_gpa": 17.581, "mean_coordination": 2.76, "mean_bond_length_angstrom": 2.532, "formation_energy_ev_per_atom": -0.152, "bulk_modulus_gpa": 14.018, "shear_modulus_gpa": 6.809, "failures": [], "structure_from_the_learned_potential": {"cubic_cell_side_angstrom": 14.255, "positions_angstrom": {"In": [[12.373, 9.735, 10.974], [13.453, 6.326, 8.837], [6.361, 7.627, 8.598], [11.505, 6.665, 12.423], [0.561, 4.205, 5.098], [7.391, 8.23, 4.918], [11.4, 13.319, 8.935], [6.633, 11.735, 8.774], [3.458, 3.759, 2.44], [9.128, 5.163, 9.226], [11.995, 2.274, 6.051], [10.75, 5.812, 5.804], [0.631, 7.503, 12.011], [8.533, 8.641, 11.211], [2.939, 6.205, 6.531], [6.451, 4.402, 6.663]], "S": [[5.142, 3.297, 10.81], [9.948, 10.143, 3.697], [4.737, 5.675, 8.129], [7.843, 3.067, 8.536], [8.183, 6.432, 7.165], [13.373, 2.548, 9.871], [5.251, 2.582, 3.697], [0.881, 13.666, 13.769], [5.776, 6.265, 4.737], [3.982, 2.664, 9.277], [0.751, 11.923, 6.148]], "Se": [[5.41, 7.777, 1.663], [1.127, 13.103, 2.429], [6.043, 9.878, 12.111], [12.947, 8.677, 13.373], [9.165, 0.701, 3.466], [13.747, 10.031, 2.981], [8.629, 3.843, 5.079], [13.649, 5.315, 11.359], [1.017, 13.072, 8.883], [9.737, 10.049, 14.206], [8.082, 13.242, 0.172], [2.576, 11.509, 9.826], [4.532, 8.649, 10.672], [4.608, 11.165, 7.217], [7.068, 2.269, 10.46], [14.182, 7.645, 5.197], [2.076, 2.437, 12.54], [11.266, 12.63, 6.442], [0.801, 3.608, 14.122], [4.22, 6.814, 12.165], [1.193, 2.515, 1.925], [2.376, 5.649, 3.946], [10.158, 13.74, 13.381], [9.884, 10.86, 12.002], [6.53, 0.454, 13.542], [7.171, 9.15, 2.389], [4.63, 2.681, 5.817], [10.856, 7.667, 10.036], [8.143, 9.656, 8.764], [5.146, 8.973, 6.532], [13.026, 12.209, 10.57], [12.384, 7.806, 6.742], [12.37, 4.208, 4.298], [3.303, 14.051, 2.671], [12.276, 0.74, 2.099], [0.646, 0.65, 11.958], [9.12, 7.833, 13.738], [7.339, 12.095, 4.595], [1.863, 10.922, 11.935], [12.179, 1.981, 11.642], [10.181, 4.679, 13.406], [11.363, 4.48, 8.0], [6.405, 4.192, 14.015], [7.347, 6.273, 10.797], [6.072, 5.726, 2.606], [1.829, 8.534, 6.221], [5.46, 11.228, 3.525], [1.004, 4.737, 7.659], [0.348, 8.643, 9.696], [6.97, 0.067, 3.82], [13.085, 11.081, 6.534], [4.03, 4.348, 14.162], [7.885, 13.759, 7.875], [9.122, 14.033, 9.873], [4.011, 12.928, 4.596], [2.601, 7.683, 13.605], [10.799, 1.415, 0.238], [2.921, 14.132, 7.803], [11.369, 12.904, 2.601], [2.72, 12.515, 13.424], [5.925, 12.048, 11.31], [10.095, 3.256, 11.561], [10.99, 8.319, 2.916], [9.37, 1.712, 5.657], [13.118, 1.096, 8.202], [6.959, 2.249, 0.852], [1.305, 1.694, 5.087], [1.432, 11.224, 3.828], [9.556, 6.609, 3.584], [9.358, 9.704, 5.771], [12.785, 11.427, 1.386], [4.007, 0.455, 9.76], [13.552, 0.517, 4.823]]}}, "structure_relaxed_by_dft": {"cubic_cell_side_angstrom": 14.357, "positions_angstrom": {"In": [[12.51, 9.751, 10.976], [13.552, 6.415, 8.73], [6.411, 7.628, 8.551], [11.586, 6.676, 12.448], [0.632, 4.37, 5.097], [7.484, 8.292, 4.737], [11.375, 13.445, 9.032], [6.644, 11.726, 8.773], [3.604, 3.898, 2.376], [9.262, 5.235, 9.266], [12.087, 2.387, 6.123], [10.703, 5.798, 5.727], [0.645, 7.487, 11.925], [8.595, 8.66, 11.176], [3.102, 6.557, 6.385], [6.63, 4.446, 6.587]], "S": [[5.179, 3.52, 10.677], [9.92, 10.272, 3.605], [4.797, 5.696, 8.026], [7.983, 3.129, 8.495], [8.348, 6.442, 7.117], [13.462, 2.568, 9.79], [5.221, 2.467, 3.692], [0.139, 13.669, 13.928], [5.914, 6.258, 4.644], [3.799, 2.857, 9.338], [0.753, 12.179, 7.177]], "Se": [[5.308, 7.793, 1.633], [1.054, 13.499, 2.955], [6.137, 9.882, 12.122], [13.116, 8.667, 13.375], [9.309, 0.564, 3.492], [13.918, 10.25, 3.24], [8.747, 3.792, 4.871], [13.725, 5.328, 11.228], [1.022, 13.145, 9.251], [9.978, 10.128, 14.111], [8.386, 13.349, 0.186], [2.75, 11.932, 10.556], [4.571, 8.723, 10.657], [4.502, 11.007, 7.42], [6.996, 2.346, 10.329], [14.129, 7.584, 5.092], [1.962, 2.178, 12.791], [11.471, 12.551, 6.59], [0.749, 3.453, 14.332], [4.26, 6.795, 11.998], [1.295, 2.539, 2.081], [2.444, 5.785, 3.859], [10.484, 13.818, 13.493], [10.072, 10.901, 11.893], [6.8, 0.406, 13.654], [6.994, 9.306, 2.283], [4.753, 2.734, 5.84], [10.899, 7.605, 10.044], [8.198, 9.661, 8.72], [5.19, 8.935, 6.461], [13.167, 12.32, 10.589], [12.379, 7.835, 6.684], [12.525, 4.182, 4.253], [3.148, 0.205, 3.309], [12.398, 0.704, 2.208], [0.393, 0.525, 12.114], [9.293, 7.909, 13.717], [7.296, 12.162, 4.605], [1.849, 10.915, 12.424], [12.196, 2.054, 11.51], [10.28, 4.646, 13.416], [11.478, 4.465, 7.91], [6.423, 4.144, 14.036], [7.377, 6.302, 10.784], [6.162, 5.767, 2.47], [1.607, 8.722, 5.992], [5.276, 11.453, 3.686], [1.163, 4.996, 7.624], [0.356, 8.764, 9.651], [7.08, 0.026, 3.728], [13.267, 11.069, 7.055], [4.064, 4.209, 14.122], [7.888, 13.822, 7.923], [9.096, 14.172, 9.936], [3.983, 13.083, 4.994], [2.65, 7.556, 13.511], [11.177, 1.396, 0.176], [3.275, 13.94, 8.183], [11.581, 12.943, 2.637], [2.02, 12.545, 14.115], [5.977, 12.061, 11.354], [10.094, 3.337, 11.492], [11.088, 8.516, 2.854], [9.466, 1.697, 5.629], [13.164, 1.029, 8.198], [7.011, 2.243, 0.862], [1.46, 1.846, 5.607], [1.569, 11.433, 3.998], [9.685, 6.735, 3.431], [9.367, 9.833, 5.698], [12.987, 11.384, 1.458], [3.709, 0.746, 10.142], [14.071, 0.485, 5.029]]}}, "run_times": ["melt and quench on a learned NEP in LAMMPS, and an anneal on PET-MAD-S 1.6, 6 runs (100 atoms): 1,541 to 2,162 s each on 4 vCPUs (AMD EPYC).", "r²SCAN+rVV10 relaxation in VASP, 6 runs (100 atoms): 654 to 2,212 s each on 16 vCPUs (AMD EPYC).", "r²SCAN response to a field in VASP, with no result, 2 runs: 140 to 154 s each on 16 vCPUs (AMD EPYC, Intel Xeon).", "r²SCAN+rVV10 elastic constants in VASP, 5 runs (100 atoms): 892 to 2,497 s each on 16 vCPUs (AMD EPYC, Intel Xeon).", "HSE06 levels in VASP, 3 runs (100 atoms): 187 to 1,943 s each on 16 vCPUs (AMD EPYC, Intel Xeon).", "r²SCAN optical spectrum in VASP, 3 runs (100 atoms): 521 to 841 s each on 16 vCPUs (AMD EPYC).", "r²SCAN response to a field in VASP (100 atoms): 2,387 s on 16 vCPUs (AMD EPYC).", "r²SCAN+rVV10 force constants in VASP (100 atoms): 550 s on 16 vCPUs (AMD EPYC)."]}